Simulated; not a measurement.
{"formula": "MgPd8As2", "space_group": "Cm", "property": "Bader charges", "method": {"name": "r²SCAN, with Bader's analysis of the density", "program": "our DFT code", "known_error": "In our tests on over 100 crystals, our DFT code's and VASP's mean charges of an element differed by 0.01 e in the median, and by about 0.3 e at most, in perchlorates, where our DFT code's match a calculation with all the electrons."}, "notes": ["Sites are numbered by element in the order of the structure's list, and are given only where an element's atoms differ by 0.05 e or more.", "A Bader charge is not an oxidation state: in a salt it's usually smaller, and in an alloy it also counts how the atoms share the space.", "Our own script averages the atoms' charges, and gives any maximum of the density on a bond between two like atoms of a non-metal or metalloid to those atoms.", "Electrons between the atoms, as in an electride, count as an atom's unless the density has a maximum there."], "values": {"mean_charges_e": {"Mg": 1.61, "Pd": -0.25, "As": 0.21}, "charges_of_unlike_sites_e": {"Pd1": -0.25, "Pd2": -0.32, "Pd3": -0.2, "Pd4": -0.25, "Pd5": -0.28}, "mean_basin_volumes_Å3": {"Mg": 5.8, "Pd": 17.1, "As": 14.2}}, "structure": {"cell": {"a": 6.787, "b": 12.766, "c": 4.887, "beta": 126.07}, "sites": [["Mg", "2a", 0, 0, 0], ["Pd", "2a", 0.3884, 0, 0.6908], ["Pd", "2a", 0.5898, 0, 0.3703], ["Pd", "4b", 0.2538, 0.3105, 0.7759], ["Pd", "4b", 0.27, 0.1732, 0.2484], ["Pd", "4b", 0.4842, 0.3809, 0.4821], ["As", "4b", 0.0373, 0.3407, 0.0454]], "relaxed_in": "r²SCAN", "starting_structure": "a calculated one from the Alexandria database"}, "ground_state": {"method": "r²SCAN", "program": "our DFT code", "energy_above_hull_meV_per_atom": 58, "magnetic_order": "none"}, "run_times": {"this_property": ["Our DFT code, r²SCAN single point with Bader charges (11 atoms, 480 k-points): 19 s on 16 vCPUs (AMD EPYC)."]}}